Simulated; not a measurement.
{"film": "amorphous Ga–Zn oxide (Ga:Zn = 5:1)", "defect": "one added H", "method": "Plane-wave PAW DFT in VASP 6.6.1, with the potentials In_d, Ga_d_GW, Zn, O and H, at 450 eV, in a periodic amorphous cell of about 72 metal atoms, made self-consistent at the one k-point (¼, ¼, ¼). Each run begins with a rough one in PBEsol, which in a charged cell gives a BRMIX warning, as it starts from neutral atoms. Every run is a single point at a structure that r²SCAN relaxed in our DFT code, in a cell that a learned potential had quenched. A defect's structure is a minimum from a search about one site. It needn't be the lowest there, nor its charge the stable one. The cell has one defect for about 100 O, and a uniform background cancels any charge. Its O are matched to the perfect film's by the least movement, which also names any vacant site, and a distance from the defect is from the nearest of that site and its H. r²SCAN and LAK are meta-GGAs, and HSE06 is a screened hybrid. A shift is a core electron's binding energy, as XPS sees it, less its element's mean in the perfect cell. An initial-state shift has no hole, and is that of the depth of r²SCAN's 1s level, for the metals too. A shift with the hole comes from the cost in total energy of taking an electron from one atom's O 1s, In 3d, Ga 2p or Zn 2p shell and out of the cell, while the valence electrons relax, without spin, and the atoms and the other core electrons are held. That cost less the 1s level's depth is set against its mean over eight O, or two atoms of that metal, drawn at random from the perfect cell, and the difference is added to the initial-state shift. A defect's cell is aligned with the perfect one on the levels of the half of the atoms that lie furthest from the defect. The atoms described are any hydroxyl's O, the nearest metal to any H on metal and, where electrons are trapped, the nearby metal or pair of metals whose spheres gain most s electrons in r²SCAN. Beside an H, those must also match the metals that hold the electrons in our DFT code. If that leaves no O or no metal, the most changed one is added, which is that within 4 Å whose 1s level the defect moves most, up or down. In, Ga and Zn count as bonded to O within 2.65, 2.35 and 2.5 Å, and to H within 2.45, 2.2 and 2.25, and H to O within 1.3.", "film's_making": "The film is modelled by 8 cubic, periodic and stoichiometric cells of 174 atoms, with no surface and no hydrogen of their own. A learned potential cooled each from a melt, at 10 K/ps from 1,900 to 700 K, at no pressure. r²SCAN relaxed the cells to zero pressure, though a cube keeps a shear stress of about 1 GPa, and aged them: it put a vacancy (neutral, and +2) or a proton at each O, or a hydride beside each metal atom, relaxed, undid that and relaxed again, and kept any form that was over 0.04 eV lower with no O–O or metal–metal bond. A wider search can still find lower ones. A sputtered or ALD film isn't made so, and its structure may differ.", "known_errors": "An initial-state shift can have the wrong sign beside a defect: in our first 450 or so defects, r²SCAN's hole added 0.4 to 1.0 eV at a hydroxyl, and took 0.3 to 1.0 eV from a metal with trapped electrons, 0.2 ± 0.1 from a hydride's metal and 0.1 ± 0.2 from an O beside a vacancy. Beside a charged defect that was alone, with no free carriers, the shifts would be roughly 0.2 eV higher for each positive charge and lower for each negative one, which can be 100% of them, and that isn't added. The few drawn atoms leave the zero of the shifts with a hole unsure by about 0.04 eV, or 8% of a shift of 0.5 eV. In five defects' cells, a cutoff of 600 eV or four k-points moved r²SCAN's shifts by at most 0.01 eV, or 2% of their mean size. Between gases, such shifts were within about 5% of those of PySCF with all electrons, though each metal had only two or three gases. No larger cell was tried, and no second code has repeated a film.", "lab_check": "Against hydroxyls' measured O 1s shifts in eight crystalline hydroxides and oxyhydroxides, r²SCAN's were 14% (0.16 eV) off on average, mostly too small, which passes our bar of 25%. LAK's and HSE06's were 12% off. In amorphous InGaZnO₄, ZnGa₂O₄ and ZnAl₂O₄, seven separations of O 1s from a metal's line, less the same in that metal's own oxide, were 92% (0.23 eV) off in r²SCAN, which misses that bar, though the sources themselves scatter by 0.1 to 0.3 eV. The shifts of metal–metal bonds in GaSe and InSe had the right sign and were 33% too small, but are too few for a test. No shift at a vacancy or a hydride was checked.", "series": "XPS shifts: added H atoms in amorphous Ga–Zn oxide (Ga:Zn = 5:1)", "cell": {"name": "cell 4, site 169", "atoms_with_no_defect": "Ga60 Zn12 O102", "side_Å": 12.78, "film's_density_g/cm³": 5.2}, "charge": "−1", "hydrogen_is": "a hydroxyl", "atoms_within_4_Å_of_the_defect_or_described_below,_by_their_numbers_in_this_cell,_xyz_in_Å": "H 174: 0.00 0.00 0.00; O 169: -0.79 0.55 0.15; O 119: 2.03 -0.81 -0.46; O 120: 1.41 1.89 0.20; Ga 37: -2.14 -0.38 1.05; Ga 46: -0.32 2.45 0.68; O 163: -1.21 -1.99 1.28; Ga 24: 2.58 0.48 0.77; O 87: 1.69 -0.10 2.29; Zn 64: 1.59 -2.55 0.22; O 173: -2.70 -1.41 -0.64; Ga 11: 1.44 2.44 -1.55; O 102: 0.10 -3.21 -1.00; Ga 54: -1.62 -2.92 -0.43; O 98: -1.84 0.24 3.00; O 160: 1.97 1.02 -2.75; Ga 27: 2.84 -0.45 -2.09; O 115: -0.04 2.56 2.61; O 132: -3.54 0.90 0.99; Ga 53: -2.72 2.67 0.73; O 109: -0.30 -0.22 -3.87; O 103: 0.08 2.78 -2.79", "about_this_form": ["The perfect film here is a lower form of the cell, to which the search for this defect led, though the drawn atoms are the first form's.", "Its H is bonded as at charge +1, and metals nearby trap the two further electrons. Except in Ga-rich films with no In, such forms nearly always lie over their site's form at +1 in HSE06, even with the Fermi level at the conduction edge."], "atoms": [{"line": "O 1s of atom 169", "is": "a hydroxyl's O", "neighbours_(and_how_many_O_each_metal_has)": "Ga at 1.87 Å (5 O), Ga at 2.03 Å (4 O); H at 0.970 Å", "from_the_defect_Å": 0.97, "in_the_perfect_film": "Ga at 1.86 Å (4 O), Ga at 1.86 Å (4 O), Ga at 1.95 Å (5 O)", "moved_from_there_Å": 1.24, "initial-state_shift_in_r²SCAN_eV": -0.1, "of_which_the_change_from_the_perfect_film_eV": -0.23, "shift_with_the_hole_eV": {"r²SCAN": 0.51, "LAK": 0.59, "HSE06": 0.49}}, {"line": "Ga 2p of atom 53", "is": "a metal with a share of the trapped electrons", "neighbours": "O at 1.84, 1.97 and 1.98 Å; nearest metal Ga at 2.41 Å", "from_the_defect_Å": 3.88, "in_the_perfect_film": "O at 1.80, 1.86, 1.86 and 1.86 Å; nearest metal Zn at 2.76 Å", "moved_from_there_Å": 0.41, "s_electrons_gained_in_r²SCAN": 0.14, "initial-state_shift_in_r²SCAN_eV": -0.08, "of_which_the_change_from_the_perfect_film_eV": -0.32, "shift_with_the_hole_eV": {"r²SCAN": -0.49, "LAK": -0.51, "HSE06": -0.54}}, {"line": "Ga 2p of atom 46", "is": "a metal with a share of the trapped electrons", "neighbours": "O at 1.88, 1.95, 2.03 and 2.09 Å; nearest metal Ga at 2.41 Å", "from_the_defect_Å": 2.56, "in_the_perfect_film": "O at 1.81, 1.83, 1.86 and 1.87 Å; nearest metal Ga at 2.93 Å", "moved_from_there_Å": 0.43, "s_electrons_gained_in_r²SCAN": 0.05, "initial-state_shift_in_r²SCAN_eV": -0.19, "of_which_the_change_from_the_perfect_film_eV": -0.01, "shift_with_the_hole_eV": {"r²SCAN": -0.58, "LAK": -0.6, "HSE06": -0.63}}], "other_atoms_within_4_Å": {"columns": "the atom (and its neighbours), its distance from the defect in Å, its initial-state shift in r²SCAN, and the change in that from the perfect film, in eV", "rows": ["O 119 (Ga2Zn) 2.23 -0.56 0.12", "O 120 (Ga3) 2.36 -0.59 -0.46", "Ga 37 (5 O) 2.42 -0.10 -0.41", "O 163 (Ga3) 2.66 -0.39 -0.27", "Ga 24 (5 O) 2.73 -0.78 0.05", "O 87 (Ga3, was Ga2) 2.85 -0.35 0.10", "Zn 64 (4 O) 3.02 -0.28 0.22", "O 173 (Ga3) 3.11 -0.16 -0.12", "Ga 11 (5 O, was 4 O) 3.23 -0.37 -0.23", "O 102 (Ga2Zn) 3.36 -0.38 0.06", "Ga 54 (5 O) 3.37 -0.45 -0.09", "O 98 (Ga3) 3.53 -0.23 -0.13", "O 160 (Ga3) 3.53 -0.41 -0.19", "Ga 27 (4 O) 3.56 -0.54 0.00", "O 115 (Ga2Zn) 3.66 -0.08 -0.06", "O 132 (Ga3Zn, was Ga3) 3.78 -0.07 -0.03", "O 109 (Ga3) 3.89 0.37 -0.18", "O 103 (Ga2Zn) 3.94 -0.43 -0.35"]}, "initial-state_shifts_in_r²SCAN_of_the_cell's_101_O_other_than_a_hydroxyl's": {"mean_change_from_the_perfect_film_of_the_12_within_4_Å_eV": -0.13, "greatest_eV": {"here": 0.66, "at_the_same_sites_in_the_perfect_film": 0.85}, "number_over_+0.8_eV": {"here": 0, "at_the_same_sites_in_the_perfect_film": 1}}, "rough_addition_to_the_shifts_beside_the_defect_if_it_were_alone,_with_no_background_or_free_carriers,_as_a_point_charge_in_the_film's_calculated_static_permittivity_eV": -0.24, "mean_seconds_for_one_hole_on_16_vCPUs,_with_the_last_two_starting_from_r²SCAN's_orbitals": {"the start in PBEsol": 275, "r²SCAN": 362, "LAK": 342, "HSE06": 2855}, "run_times": ["r²SCAN ground state, with core levels and field gradients, in VASP, 2 runs (174 to 175 atoms): 599 to 635 s each on 16 vCPUs (AMD EPYC, Intel Xeon).", "single points with a core hole in r²SCAN, then LAK, then HSE06, in VASP, 3 runs (175 atoms): 3,620 to 4,149 s each on 16 vCPUs (AMD EPYC, Intel Xeon).", "LAK ground state, with core levels and field gradients, in VASP (175 atoms): 617 s on 16 vCPUs (Intel Xeon).", "HSE06 ground state, with core levels and field gradients, in VASP (175 atoms): 2,188 s on 16 vCPUs (Intel Xeon)."]}